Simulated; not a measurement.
{"formula": "AuSnIrSe3", "space_group": "Cmcm", "property": "Bader charges", "method": {"name": "r²SCAN, with Bader's analysis of the density", "program": "our DFT code", "known_error": "In our tests on over 100 crystals, our DFT code's and VASP's mean charges of an element differed by 0.01 e in the median, and by about 0.3 e at most, in perchlorates, where our DFT code's match a calculation with all the electrons."}, "notes": ["Sites are numbered by element in the order of the structure's list, and are given only where an element's atoms differ by 0.05 e or more.", "A Bader charge is not an oxidation state: in a salt it's usually smaller, and in an alloy it also counts how the atoms share the space.", "Our own script averages the atoms' charges, and gives any maximum of the density on a bond between two like atoms of a non-metal or metalloid to those atoms.", "Electrons between the atoms, as in an electride, count as an atom's unless the density has a maximum there.", "The values leave out spin–orbit coupling."], "values": {"mean_charges_e": {"Au": -0.25, "Sn": 1.04, "Ir": 0.29, "Se": -0.36}, "charges_of_unlike_sites_e": {"Se1": -0.43, "Se2": -0.33}, "mean_basin_volumes_Å3": {"Au": 28.5, "Sn": 20.6, "Ir": 17.9, "Se": 24.1}}, "structure": {"cell": {"a": 3.79, "b": 15.283, "c": 9.627}, "sites": [["Au", "4c", 0, 0.3065, 0.25], ["Sn", "4c", 0, 0.6759, 0.25], ["Ir", "4a", 0, 0, 0], ["Se", "4c", 0, 0.0457, 0.25], ["Se", "8f", 0, 0.3935, 0.0241]], "relaxed_in": "r²SCAN", "starting_structure": "a calculated one from the Open Quantum Materials Database"}, "ground_state": {"method": "r²SCAN", "program": "our DFT code", "energy_above_hull_meV_per_atom": 116, "magnetic_order": "none"}, "run_times": {"this_property": ["Our DFT code, r²SCAN single point with Bader charges (12 atoms, 320 k-points): 15 s on 16 vCPUs (AMD EPYC)."]}}